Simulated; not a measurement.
{"formula": "Cd2As2O7", "space_group": "C2/m", "property": "large polarons", "method": {"name": "r²SCAN, by Fröhlich's model and Feynman's solution of it, from the band masses, the Born charges and the vibrations at Γ", "program": "dft", "known_error": "In our tests on six simple semiconductors and halides, the electrons' coupling lay within 20% of the value that follows from measurements in five (listed by Devreese, arXiv:cond-mat/0004497) and was half of it in CuCl (whose measured phonon we took from memory), and holes, edges of d or f bands and compounds of Pb, Bi or Po weren't tested."}, "notes": ["The remaining notes are on the crystal's structure and ground state.", "A real form can lie above another if it is made at high pressure or temperature. DFT can also misrank two forms, as r²SCAN puts rutile above anatase, and hcp Co above bcc.", "The gap in r²SCAN is typically 20 to 30% too narrow, by our tests."], "caution": "The crystal's structure or ground state is in some doubt; see the notes after the results.", "structure": {"cell": {"a": 7, "b": 9.067, "c": 4.871, "beta": 101.73}, "sites": [["Cd", "4g", 0, 0.3039, 0], ["As", "4i", 0.227, 0, 0.41], ["O", "2c", 0, 0, 0.5], ["O", "4i", 0.3853, 0, 0.7168], ["O", "8j", 0.2355, 0.1544, 0.2236]], "relaxed_in": "r²SCAN", "starting_structure": "a measured one from the Crystallography Open Database"}, "values": {"electron_frohlich_coupling": null, "electron_polaron_binding_meV": null, "electron_polaron_mass_m_e": null, "hole_frohlich_coupling": null, "hole_polaron_binding_meV": null, "hole_polaron_mass_m_e": null, "mean_longitudinal_polar_phonon_meV": null}, "ground_state": {"method": "r²SCAN", "program": "dft", "energy_above_hull_meV_per_atom": 7, "magnetic_order": "none"}, "notes_on_the_results": {"notes": ["A vibration at Γ is imaginary, at 56i cm⁻¹, so the crystal would distort. That vibration's kinetic energy is 95% O. The model can't be solved with that vibration. ε∞, which doesn't depend on the vibrations, is 3.42.", "The remaining notes are on the crystal's structure and ground state.", "The crystal lies 7 meV per atom above another structure of this formula, one built by analogy with a form of Cd₂V₂O₇, in space group P-1."]}, "run_times": {"this_property": ["r²SCAN DFPT Γ-point phonons, permittivity and Born charges with their ground state (11 atoms, 96 k-points, further k-points of its own for the field's response): 27 s on 16 vCPUs (AMD EPYC).", "r²SCAN single point with band energies, 5 runs (11 atoms, 60 k-points): from 6 s (bands at 10 k-points) to 17 s (bands at 105 k-points) on 4 vCPUs (AMD EPYC), summing to 56 s.", "Together these used 11 vCPU-minutes."]}}